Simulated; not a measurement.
{"material": "GaN with Zn on 4.17% of the cation sites and Hf on 4.17% of the cation sites, stress-free", "wanted": "its permittivity, stiffness and piezoelectric constants", "series": ["Wurtzites with 2 Zn on cation sites and 2 Hf on cation sites, in a cell of 48 formula units, stress-free: the host changes", "GaN with 2 X on cation sites and 2 Hf on cation sites, in a cell of 48 formula units, stress-free: the element X changes", "GaN with 2 Zn on cation sites and 2 X on cation sites, in a cell of 48 formula units, stress-free: the element X changes", "GaN with n Zn on cation sites and n Hf on cation sites, in a cell of 48 formula units, stress-free: the number n changes"], "method": "Plane-wave PAW DFT in our DFT code, at 0 K, in a neutral periodic cell of 48 formula units, Ga44Zn2Hf2N48, with a smooth cutoff centred at 570 eV (510 in HSE06). Structures were searched with the learned potential PET-MAD, and relaxed on the forces of r²SCAN+rVV10. The cations are in one fixed quasi-random arrangement. The cell's a and c are relaxed, and it keeps its hexagonal shape. Values in r²SCAN, PBEsol, LDA and HSE06 are each relaxed again in that functional, on its own lattice. Gaps are between the last filled and the first empty level on four k-points that include Γ, after a search for lower electronic states. Optical permittivities and Born charges are by perturbation theory, on k-points that our DFT code refines. The ions' harmonic response, the stiffness and the Berry phases are by finite differences on a shifted 2×2×2 k-mesh, and in HSE06 on those four points.", "definitions": "Permittivities are relative and at fixed strain, stiffnesses are at fixed field, and piezoelectric constants are the proper ones. All are those of one domain, with no part from moving walls, hopping defects or a change of phase. Axis 3 is c, from a cation to the anion that it bonds along c, and the tensors are averaged about it. d33f = e33/C33 and e31f = e31 − e33·C13/C33 are a clamped film's, kt² = e33²/(e33² + ε₀·ε33·C33), and the sound speed is the longitudinal one at open circuit. The effective polar frequency is that at which one vibration with all the Born charges' strength would give the ions' part of the permittivity. The shifts are means along axis 3, for a field or a strain along it, and linearity is tested only there. Coordinations are Hoppe's effective ones.", "known_errors": ["Mean errors of r²SCAN+rVV10 against measurements at room temperature, with marks that were set beforehand: undoped wurtzites' stiffness, 5% on 15 values (mark 10%); undoped wurtzites' piezoelectric constants, 17% on 6 values (mark 20%); undoped wurtzites' static permittivity, 8% on 5 values (mark 15%); d33 in wurtzite alloys other than AlScN, 57% on 4 values (mark 30%), which misses; their gain in d33, 37% on 6 changes with doping (mark 50%); wurtzites' optical permittivity, 12% on 11 values (mark 10%) and 37% on 5 changes with doping (mark 50%), which misses.", "For GaN alone, the sizes were off by these amounts: static permittivity +0 to +1% (2 values); stiffness −2 to +5% (5 values); optical permittivity +1% (1 value).", "Most alloys' measured values are films' or resonators', and laboratories differ by up to about half, so that error may not all be the method's. Strained films, GaN's piezoelectric constants and hosts other than AlN, GaN and ZnO weren't checked against measurements.", "Against denser k-meshes, in three alloys, the semilocal permittivities, stiffnesses and e33 moved by 0.2% at most, and the shears' e by under 2%.", "In 8 polar cells VASP, along our DFT code's patterns of shifts, differed on average by 12.6% in the ions' part of ε33, 1.2% in e33 and 0.3% in C33.", "In 12 nitride alloys, the standard deviation between two or three quasi-random arrangements was 0 to 8% in e33, 1 to 12% in d33f and 0 to 5% in ε33."], "phases": {"wurtzite": {"static_permittivity_33": {"r²SCAN+rVV10": 11.01, "r²SCAN": 11.11, "PBEsol": 11.69, "LDA": 11.21, "HSE06": 10.77}, "static_permittivity_11": {"r²SCAN+rVV10": 9.8, "r²SCAN": 9.87, "PBEsol": 10.39, "LDA": 9.99, "HSE06": 9.51}, "optical_permittivity_33": {"r²SCAN+rVV10": 5.69, "r²SCAN": 5.68, "PBEsol": 6.2, "LDA": 6.01, "HSE06": 5.34}, "optical_permittivity_11": {"r²SCAN+rVV10": 5.5, "r²SCAN": 5.49, "PBEsol": 5.98, "LDA": 5.8, "HSE06": 5.18}, "e33_C_per_m2": {"r²SCAN+rVV10": 0.89, "r²SCAN": 0.82, "PBEsol": 0.84, "LDA": 0.91, "HSE06": 0.87}, "e31_C_per_m2": {"r²SCAN+rVV10": -0.45, "r²SCAN": -0.41, "PBEsol": -0.44, "LDA": -0.47, "HSE06": -0.42}, "e15_C_per_m2": {"r²SCAN+rVV10": -0.3, "r²SCAN": -0.27, "PBEsol": -0.29, "LDA": -0.31, "HSE06": -0.29}, "d33_pm_per_V": {"r²SCAN+rVV10": 3.3, "r²SCAN": 3.1, "PBEsol": 3.3, "LDA": 3.4, "HSE06": 3.2}, "d31_pm_per_V": {"r²SCAN+rVV10": -1.6, "r²SCAN": -1.5, "PBEsol": -1.7, "LDA": -1.7, "HSE06": -1.6}, "d15_pm_per_V": {"r²SCAN+rVV10": -3.3, "r²SCAN": -3.0, "PBEsol": -3.3, "LDA": -3.5, "HSE06": -3.0}, "d33f_pm_per_V": {"r²SCAN+rVV10": 2.38, "r²SCAN": 2.23, "PBEsol": 2.39, "LDA": 2.4, "HSE06": 2.36}, "e31f_C_per_m2": {"r²SCAN+rVV10": -0.7, "r²SCAN": -0.64, "PBEsol": -0.67, "LDA": -0.73, "HSE06": -0.67}, "thickness_coupling_kt2_percent": {"r²SCAN+rVV10": 2.1, "r²SCAN": 1.8, "PBEsol": 1.9, "LDA": 2.1, "HSE06": 2.1}, "C33_GPa": {"r²SCAN+rVV10": 373, "r²SCAN": 369, "PBEsol": 353, "LDA": 378, "HSE06": 370}, "C11_GPa": {"r²SCAN+rVV10": 346, "r²SCAN": 343, "PBEsol": 327, "LDA": 348, "HSE06": 349}, "C12_GPa": {"r²SCAN+rVV10": 137, "r²SCAN": 133, "PBEsol": 129, "LDA": 140, "HSE06": 134}, "C13_GPa": {"r²SCAN+rVV10": 105, "r²SCAN": 101, "PBEsol": 99, "LDA": 107, "HSE06": 103}, "C44_GPa": {"r²SCAN+rVV10": 91, "r²SCAN": 92, "PBEsol": 86, "LDA": 90, "HSE06": 94}, "sound_speed_along_c_km_per_s": {"r²SCAN+rVV10": 7.73, "r²SCAN": 7.71, "PBEsol": 7.53, "LDA": 7.7, "HSE06": 7.73}, "gap_eV": {"r²SCAN+rVV10": 2.21, "r²SCAN": 2.21, "PBEsol": 1.75, "LDA": 1.97, "HSE06": 3.08}, "lattice_constants_A": {"r²SCAN+rVV10": [3.196, 5.188], "r²SCAN": [3.204, 5.199], "PBEsol": [3.201, 5.198], "LDA": [3.171, 5.153], "HSE06": [3.205, 5.192]}, "what_explains_them_in_r²SCAN+rVV10": {"c_over_a": 1.623, "mean_u": 0.3775, "least_and_most_buckling_of_a_column_A": [0.58, 0.66], "volume_per_cation_site_A3": 22.95, "density_g_per_cm3": 6.372, "by_element": {"Ga": {"coordination": 4.0, "bond_A": 1.946, "bader_charge_e": 1.66, "born_charge_11_33_e": [2.65, 2.79], "shift_against_N_pm_per_MV_per_cm": 0.24, "shift_against_N_pm_per_percent_of_strain": 0.84}, "Zn": {"coordination": 4.0, "bond_A": 2.024, "bader_charge_e": 1.11, "born_charge_11_33_e": [1.9, 1.99], "shift_against_N_pm_per_MV_per_cm": 0.24, "shift_against_N_pm_per_percent_of_strain": 1.19}, "Hf": {"coordination": 4.0, "bond_A": 2.036, "bader_charge_e": 2.34, "born_charge_11_33_e": [3.38, 3.95], "shift_against_N_pm_per_MV_per_cm": 0.28, "shift_against_N_pm_per_percent_of_strain": 2.06}, "N": {"coordination": 4.0, "bond_A": 1.952, "bader_charge_e": -1.67, "born_charge_11_33_e": [-2.65, -2.8]}}, "effective_polar_frequency_11_33_per_cm": [548, 520], "ions'_part_of_the_permittivity_33": {"linear": 5.33, "between fields of ±1 MV/cm": 5.33}, "with_the_ions_clamped": {"e33_C_per_m2": -0.89, "C33_GPa": 449}, "ions'_part_of_e33_C_per_m2": {"linear": 1.78, "between strains of ±0.5%": 1.78}}}}, "changes": {"from": "GaN, stress-free", "the wurtzite phase's static permittivity along c": {"r²SCAN+rVV10": 0.47, "r²SCAN": 0.48, "PBEsol": 0.5, "LDA": 0.51, "HSE06": 0.49, "methods_agree_on_the_sign": "yes"}, "the wurtzite phase's e33, in C/m²": {"r²SCAN+rVV10": 0.1, "r²SCAN": 0.09, "PBEsol": 0.09, "LDA": 0.1, "HSE06": 0.1, "methods_agree_on_the_sign": "yes"}, "the wurtzite phase's d33 with its plane clamped, in pm/V": {"r²SCAN+rVV10": 0.42, "r²SCAN": 0.41, "PBEsol": 0.43, "LDA": 0.42, "HSE06": 0.44, "methods_agree_on_the_sign": "yes"}, "the wurtzite phase's thickness coupling kt², in %": {"r²SCAN+rVV10": 0.5, "r²SCAN": 0.4, "PBEsol": 0.4, "LDA": 0.4, "HSE06": 0.5, "methods_agree_on_the_sign": "yes"}, "the wurtzite phase's C33, in GPa": {"r²SCAN+rVV10": -31, "r²SCAN": -30, "PBEsol": -29, "LDA": -31, "HSE06": -31, "methods_agree_on_the_sign": "yes"}}, "r²SCAN+rVV10_structure_of_the_wurtzite_phase": {"cell_A": [[9.589, 0.0, 0.0], [0.0, 11.072, 0.0], [0.0, 0.0, 10.376]], "fractional_positions": {"Ga": "0.0004 0.0009 0.9995; 0.1669 0.2493 0.9990; 0.0011 0.1664 0.2501; 0.1634 0.4145 0.2467; 0.0010 0.9995 0.5003; 0.1658 0.2451 0.5008; 0.0000 0.1668 0.7496; 0.1649 0.4156 0.7529; 0.9991 0.5000 0.9994; 0.1655 0.7510 0.9994; 0.0042 0.6665 0.2516; 0.1662 0.9181 0.2514; 0.9959 0.4994 0.5023; 0.1635 0.7559 0.5014; 0.0004 0.6662 0.7495; 0.1672 0.9185 0.7505; 0.3325 0.0010 0.9990; 0.4995 0.2494 0.9988; 0.3321 0.1667 0.2513; 0.5011 0.4097 0.2466; 0.5015 0.2432 0.5014; 0.3346 0.1652 0.7491; 0.3341 0.4993 0.0010; 0.4973 0.7524 0.9951; 0.3289 0.6699 0.2475; 0.4976 0.9224 0.2518; 0.5003 0.7573 0.5041; 0.3315 0.6687 0.7521; 0.4986 0.9194 0.7498; 0.6668 0.0006 0.9994; 0.8332 0.2489 0.9990; 0.6674 0.1654 0.2499; 0.8366 0.4117 0.2505; 0.6671 0.9992 0.5003; 0.8335 0.2480 0.5007; 0.6652 0.1665 0.7490; 0.8325 0.4160 0.7500; 0.6657 0.4962 0.9950; 0.8365 0.7522 0.9954; 0.8362 0.9217 0.2512; 0.6721 0.4969 0.5055; 0.8359 0.7521 0.5036; 0.6672 0.6661 0.7506; 0.8338 0.9183 0.7497", "Zn": "0.3326 0.0012 0.5014; 0.5011 0.4139 0.7526", "Hf": "0.3341 0.4989 0.4972; 0.6669 0.6674 0.2465", "N": "0.0009 0.0017 0.1874; 0.1659 0.2500 0.1870; 0.9991 0.1656 0.4382; 0.1576 0.4133 0.4359; 0.9999 0.0007 0.6887; 0.1665 0.2504 0.6891; 0.0000 0.1669 0.9379; 0.1662 0.4171 0.9410; 0.9987 0.5008 0.1883; 0.1653 0.7509 0.1875; 0.9995 0.6653 0.4397; 0.1603 0.9155 0.4358; 0.9997 0.4995 0.6897; 0.1653 0.7513 0.6893; 0.0004 0.6661 0.9380; 0.1656 0.9165 0.9398; 0.3316 0.0011 0.1877; 0.5003 0.2459 0.1877; 0.3328 0.1738 0.4356; 0.5109 0.4123 0.4356; 0.3322 0.9992 0.6955; 0.5000 0.2439 0.6863; 0.3328 0.1672 0.9388; 0.4984 0.4161 0.9467; 0.3334 0.5003 0.1944; 0.4924 0.7547 0.1849; 0.3335 0.6750 0.4367; 0.5066 0.9159 0.4361; 0.3259 0.5039 0.6904; 0.4998 0.7503 0.6913; 0.3319 0.6666 0.9401; 0.5004 0.9179 0.9390; 0.6676 0.9992 0.1876; 0.8343 0.2480 0.1878; 0.6692 0.1647 0.4374; 0.8343 0.4148 0.4380; 0.6676 0.9990 0.6886; 0.8332 0.2497 0.6886; 0.6669 0.1665 0.9381; 0.8341 0.4157 0.9386; 0.6688 0.4925 0.1866; 0.8418 0.7546 0.1860; 0.6670 0.6660 0.4432; 0.8340 0.9161 0.4388; 0.6722 0.5029 0.6893; 0.8341 0.7511 0.6907; 0.6670 0.6669 0.9429; 0.8337 0.9179 0.9381"}}, "run_times": ["one phase's search with PET-MAD, and its r²SCAN+rVV10 relaxations in our DFT code, 2 runs (96 atoms): 131 to 211 s each on 4 vCPUs (AMD EPYC).", "r²SCAN+rVV10 relaxations and responses to fields and strains, for 1 phase, in our DFT code (96 atoms): 128 s on one H100.", "the phases relaxed again in r²SCAN, in our DFT code, with steps from PET-MAD (96 atoms): 84 s on 8 vCPUs (AMD EPYC).", "r²SCAN relaxations and responses to fields and strains, for 1 phase, in our DFT code (96 atoms): 91 s on one H100.", "the phases relaxed again in PBEsol, in our DFT code, with steps from PET-MAD (96 atoms): 42 s on 8 vCPUs (AMD EPYC).", "PBEsol relaxations and responses to fields and strains, for 1 phase, in our DFT code (96 atoms): 66 s on one H200.", "the phases relaxed again in LDA, in our DFT code, with steps from PET-MAD (96 atoms): 37 s on 8 vCPUs (AMD EPYC).", "LDA relaxations and responses to fields and strains, for 1 phase, in our DFT code (96 atoms): 65 s on one H100.", "HSE06 relaxations and responses to fields and strains, for 1 phase, in our DFT code (96 atoms): 201 s on one H200."]}